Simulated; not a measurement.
{"material": "amorphous SiO₂/largely crystalline HfO₂ with an oxide layer of 75% Ta and 25% B", "family": "dipole layers between amorphous silica and largely crystalline hafnia", "design": {"dopant": "Ta", "codopant": "B", "share": 25}, "added_cations_1e14_per_cm2": {"B": 1.81, "Ta": 5.44}, "method": "Learned potentials made this structure. NEP89 quenched the two films, and PET-MAD relaxed them, and then, with every mass set to 25 u, melted the middle of the stack at 5000 K, held it at 3200 K for 4.5 ps, cooled it to 1400 K in 9 ps and then to 100 K, and relaxed it. r²SCAN at 500 eV (PAW, Γ point, dipole correction) then relaxed it for up to 12 steps, towards 0.12 eV/Å. Atoms tagged 0 stayed where the potentials put them, and those tagged 2 moved as one body. The undoped stacks' and crystalline oxides' values were calculated beforehand in the DFT code, with the same PAW files. A threshold shift is the vacuum step of a blank, which is the same stack with a layer of HfO₂, less this stack's.", "check_against_measurements": "This method missed its check: for six elements, differences between mean shifts were 0.32 V off, where 0.25 was allowed and predicting no change gives 0.44. That supports a large change's direction, and not its size. The other quantities are unchecked.", "limits": "There is no silicon channel, gate metal or fixed charge, and the layer was put at the interface by hand. The potentials have no explicit long-range electrostatics. PET-MAD's energies favour large dipoles more than r²SCAN's do, so it probably exaggerates differences between layers. The slab's free faces can set its gap. The melt's height is fixed by an assumed volume for each oxide, which the added thickness mostly repeats.", "note": "This is one small glass. Its step scatters from glass to glass by 0.6 to 1.2 V, depending on the layer, so only the mean of many is a prediction. A state's shares are as the DFT code divides it among the atoms, and another division would give other shares.", "zero_of_the_shifts": "The blank only adds HfO₂ to HfO₂, which should shift nothing, yet its vacuum step lies 0.26 ± 0.05 V from that of the stack with no layer, for an unknown cause. So the zero of these shifts is unsure by about that much, and those from the blank were mostly more negative than the measured ones. This layer's mean shift is negative from the blank and positive from the stack with no layer, so the calculation doesn't show which way it moves a threshold.", "threshold_shift_of_all_cells_V": {"mean": -0.189, "standard_error": 0.071, "cells": 127, "mean_from_the_stack_with_no_layer": 0.075}, "r2SCAN": {"vacuum_step_hafnia_less_silica_eV": -0.928, "slab_gap_eV": 3.982, "highest_filled_state_shares": {"O": 0.96, "Si": 0.0, "Hf": 0.04, "Ta": 0.0, "B": 0.0}, "lowest_empty_state_shares": {"O": 0.35, "Si": 0.0, "Hf": 0.24, "Ta": 0.4, "B": 0.0}, "threshold_shift_V": -0.175, "largest_force_left_eV_per_angstrom": 0.152, "dopants": {"B": {"effective_coordination_number": 2.43, "oxygen_bond_angstrom": 1.311, "share_of_its_oxygens_on_Si": 0.2, "share_of_its_oxygens_on_Hf": 0.4}, "Ta": {"effective_coordination_number": 5.02, "oxygen_bond_angstrom": 1.944, "share_of_its_oxygens_on_Si": 0.27, "share_of_its_oxygens_on_Hf": 0.67}}, "Si_O_Si_bridges": 43, "oxygens_on_one_Si": 10, "O_O_bonds": 0}, "structure_from_the_learned_potentials": {"cell_angstrom": [10.5, 10.5, 29.0], "elements": "O Si O Si O O Si Si O Si O Si O O O O Si O O O O Si Si O O O Si O O O O O Si O O O O Si O O O O Si O O Si Si Si O O O Si O O Si O O O O O O Si Si O O O O O Si Si Si Si O O O O O Hf O Hf O Hf O O O O Hf O O O Hf O O O Hf Hf O O O O O Hf O O O Hf O O O O O Hf Hf Hf Hf Hf Hf O O Hf O O O O Hf Hf O Hf O O Hf O Hf O O O O Hf Hf Hf O O O O Ta O O B O O Ta O O O O O B Ta O Ta O Ta O Ta O O O O O O", "tags": "11000111100000111010100001100110101010001001010000001100100111111111110012121112111122121221121111122122122212211212212221221212222211112212121111111111111111111111111111", "positions_angstrom": [[1.236, 1.544, 14.408], [7.222, 3.565, 10.663], [5.775, 4.204, 5.316], [0.482, 7.724, 5.959], [7.397, 4.171, 7.326], [2.868, 3.648, 9.706], [6.524, 10.361, 11.173], [3.517, 0.066, 11.233], [6.407, 3.326, 12.067], [7.151, 4.893, 5.879], [1.87, 5.605, 8.195], [2.647, 4.184, 8.205], [4.549, 8.046, 6.217], [10.038, 4.964, 7.191], [6.881, 2.595, 9.417], [7.168, 5.056, 10.035], [6.459, 6.477, 9.59], [0.224, 9.252, 5.415], [7.631, 7.608, 9.406], [6.677, 8.81, 7.33], [4.636, 3.073, 13.952], [1.114, 0.074, 5.868], [10.056, 5.0, 5.56], [2.691, 8.866, 8.12], [0.391, 0.531, 7.236], [1.79, 5.467, 11.345], [2.715, 4.127, 11.243], [0.072, 7.45, 7.535], [1.223, 1.496, 5.086], [10.225, 6.099, 9.7], [0.139, 1.51, 11.994], [8.544, 4.627, 5.055], [2.37, 9.423, 9.563], [0.797, 4.043, 5.079], [2.186, 3.013, 12.293], [3.434, 2.932, 5.371], [6.773, 10.143, 9.584], [5.918, 7.465, 6.848], [4.088, 4.281, 7.47], [10.306, 6.548, 5.077], [4.178, 4.511, 11.716], [8.363, 1.619, 7.421], [0.286, 5.98, 8.215], [0.271, 3.706, 10.428], [2.669, 10.062, 5.921], [9.347, 6.429, 13.589], [9.507, 0.617, 8.043], [7.537, 9.067, 8.676], [5.611, 6.534, 8.141], [2.092, 7.518, 5.907], [8.942, 9.605, 8.148], [4.738, 3.371, 6.273], [8.635, 3.055, 11.311], [9.839, 1.316, 9.497], [7.131, 2.637, 7.811], [1.788, 3.089, 7.333], [9.815, 5.757, 12.186], [5.706, 2.26, 7.044], [6.842, 6.506, 5.911], [6.551, 8.977, 11.949], [7.681, 0.759, 11.784], [9.988, 2.318, 10.745], [5.194, 4.12, 12.889], [5.602, 6.802, 10.929], [4.652, 3.504, 16.575], [3.318, 8.96, 10.83], [5.037, 0.544, 11.345], [2.69, 0.516, 9.851], [1.548, 1.639, 12.842], [0.227, 5.262, 10.985], [1.808, 2.898, 5.695], [3.081, 8.616, 6.555], [1.069, 5.876, 16.382], [2.002, 9.002, 23.941], [4.465, 5.61, 17.816], [5.502, 9.0, 23.937], [7.897, 4.177, 17.719], [9.632, 1.833, 19.797], [9.177, 10.466, 20.237], [3.753, 2.602, 23.503], [10.391, 7.43, 14.346], [3.85, 6.091, 19.703], [9.694, 0.953, 17.963], [4.802, 8.176, 13.778], [3.755, 4.072, 22.112], [7.254, 4.071, 22.121], [4.133, 9.119, 15.384], [2.011, 6.559, 23.885], [2.382, 8.275, 15.732], [0.252, 4.075, 22.124], [7.252, 2.598, 23.507], [0.26, 9.869, 16.341], [7.188, 5.887, 15.904], [9.002, 6.558, 23.892], [3.687, 9.373, 19.762], [0.925, 4.083, 17.549], [6.23, 1.341, 17.011], [6.297, 0.812, 14.258], [2.457, 7.752, 19.691], [2.006, 3.75, 23.933], [7.256, 1.346, 21.921], [6.111, 1.204, 18.948], [3.761, 6.6, 21.927], [0.245, 1.349, 21.926], [0.077, 5.539, 18.624], [5.505, 5.189, 22.409], [0.25, 9.32, 22.127], [7.255, 6.598, 21.93], [1.671, 1.924, 17.034], [3.751, 9.32, 22.12], [9.0, 3.749, 23.941], [7.133, 7.468, 17.039], [2.721, 1.719, 18.807], [3.754, 7.851, 23.513], [9.532, 9.392, 18.29], [0.252, 7.854, 23.52], [9.002, 5.19, 22.417], [0.826, 2.774, 19.262], [5.504, 1.306, 23.873], [7.252, 7.85, 23.517], [3.751, 1.345, 21.921], [8.973, 4.978, 20.403], [7.254, 9.318, 22.122], [5.504, 6.556, 23.886], [7.79, 1.713, 13.491], [0.251, 2.602, 23.511], [4.594, 2.306, 19.305], [5.503, 10.434, 22.404], [0.254, 6.601, 21.935], [9.0, 9.001, 23.945], [2.001, 10.437, 22.41], [5.5, 3.748, 23.933], [7.082, 8.172, 20.127], [5.643, 10.149, 20.27], [7.199, 6.587, 18.848], [9.352, 7.894, 19.92], [2.001, 1.31, 23.877], [9.001, 10.438, 22.41], [7.33, 4.56, 19.563], [2.005, 5.191, 22.411], [1.978, 5.463, 20.328], [8.998, 1.307, 23.884], [5.48, 5.043, 20.33], [5.516, 8.469, 16.54], [0.154, 1.211, 15.988], [7.135, 3.14, 14.925], [2.889, 3.939, 18.098], [4.066, 4.358, 17.435], [7.47, 9.224, 18.465], [9.289, 5.102, 14.533], [6.103, 7.314, 12.727], [7.675, 2.426, 19.549], [9.622, 8.759, 11.702], [5.081, 7.757, 19.828], [7.886, 7.116, 13.381], [9.995, 3.258, 16.365], [10.443, 8.91, 10.815], [0.641, 7.662, 16.099], [3.956, 0.613, 15.431], [5.243, 1.955, 15.462], [2.623, 0.451, 12.522], [0.548, 6.871, 19.768], [5.742, 5.523, 13.42], [8.21, 4.307, 15.888], [2.177, 0.2, 20.198], [9.038, 8.017, 16.731], [0.632, 8.074, 18.142], [3.8, 0.028, 18.198], [9.152, 1.181, 14.789], [0.805, 9.056, 9.852]]}, "structure_after_r2SCAN": {"cell_angstrom": [10.5, 10.5, 29.0], "elements": "O Si O Si O O Si Si O Si O Si O O O O Si O O O O Si Si O O O Si O O O O O Si O O O O Si O O O O Si O O Si Si Si O O O Si O O Si O O O O O O Si Si O O O O O Si Si Si Si O O O O O Hf O Hf O Hf O O O O Hf O O O Hf O O O Hf Hf O O O O O Hf O O O Hf O O O O O Hf Hf Hf Hf Hf Hf O O Hf O O O O Hf Hf O Hf O O Hf O Hf O O O O Hf Hf Hf O O O O Ta O O B O O Ta O O O O O B Ta O Ta O Ta O Ta O O O O O O", "tags": "11000111100000111010100001100110101010001001010000001100100111111111110012121112111122121221121111122122122212211212212221221212222211112212121111111111111111111111111111", "positions_angstrom": [[1.167, 1.661, 14.404], [7.214, 3.6, 10.663], [5.775, 4.204, 5.316], [0.482, 7.724, 5.959], [7.397, 4.171, 7.326], [2.834, 3.602, 9.683], [6.48, 10.419, 11.154], [3.478, 0.112, 11.216], [6.444, 3.425, 12.118], [7.151, 4.893, 5.879], [1.87, 5.605, 8.195], [2.647, 4.184, 8.205], [4.549, 8.046, 6.217], [10.038, 4.964, 7.191], [6.863, 2.628, 9.417], [7.143, 5.091, 10.052], [6.436, 6.498, 9.59], [0.224, 9.252, 5.415], [7.616, 7.615, 9.415], [6.677, 8.81, 7.33], [4.529, 3.091, 13.882], [1.114, 0.074, 5.868], [10.056, 5.0, 5.56], [2.691, 8.866, 8.12], [0.391, 0.531, 7.236], [1.812, 5.484, 11.292], [2.708, 4.124, 11.206], [0.072, 7.45, 7.535], [1.223, 1.496, 5.086], [10.209, 6.102, 9.687], [0.144, 1.532, 11.966], [8.544, 4.627, 5.055], [2.365, 9.411, 9.568], [0.797, 4.043, 5.079], [2.163, 3.066, 12.295], [3.434, 2.932, 5.371], [6.781, 10.162, 9.574], [5.918, 7.465, 6.848], [4.088, 4.281, 7.47], [10.306, 6.548, 5.077], [4.209, 4.457, 11.592], [8.363, 1.619, 7.421], [0.286, 5.98, 8.215], [0.271, 3.722, 10.408], [2.669, 10.062, 5.921], [9.195, 6.355, 13.53], [9.507, 0.617, 8.043], [7.537, 9.067, 8.676], [5.611, 6.534, 8.141], [2.092, 7.518, 5.907], [8.942, 9.605, 8.148], [4.738, 3.371, 6.273], [8.634, 3.088, 11.27], [9.838, 1.321, 9.49], [7.131, 2.637, 7.811], [1.788, 3.089, 7.333], [9.854, 5.819, 12.154], [5.706, 2.26, 7.044], [6.842, 6.506, 5.911], [6.445, 9.035, 11.931], [7.6, 0.842, 11.793], [9.986, 2.335, 10.728], [5.128, 4.162, 12.871], [5.512, 6.837, 10.878], [4.371, 3.508, 16.53], [3.335, 8.994, 10.831], [4.992, 0.623, 11.268], [2.62, 0.516, 9.837], [1.522, 1.692, 12.848], [0.24, 5.278, 10.966], [1.808, 2.898, 5.695], [3.081, 8.616, 6.555], [0.894, 6.041, 16.438], [1.66, 9.071, 23.838], [4.417, 5.717, 17.649], [5.16, 9.069, 23.834], [7.395, 4.195, 17.599], [9.465, 1.96, 19.754], [8.833, 10.613, 20.154], [3.411, 2.671, 23.4], [10.119, 7.4, 14.37], [3.531, 6.071, 19.521], [9.602, 1.039, 17.925], [4.639, 8.259, 13.697], [3.413, 4.141, 22.009], [6.913, 4.14, 22.018], [3.922, 9.166, 15.293], [1.669, 6.628, 23.783], [2.154, 8.357, 15.623], [-0.09, 4.144, 22.022], [6.91, 2.667, 23.405], [0.157, 10.01, 16.169], [7.286, 6.048, 15.833], [8.66, 6.627, 23.79], [3.362, 9.39, 19.653], [0.786, 4.25, 17.601], [6.056, 1.377, 16.995], [6.206, 0.898, 14.242], [2.166, 7.755, 19.553], [1.664, 3.82, 23.83], [6.914, 1.415, 21.819], [6.048, 1.19, 18.93], [3.419, 6.669, 21.824], [-0.097, 1.418, 21.824], [-0.302, 5.657, 18.545], [5.163, 5.258, 22.306], [-0.092, 9.389, 22.024], [6.913, 6.667, 21.828], [1.536, 2.157, 17.016], [3.409, 9.389, 22.018], [8.658, 3.818, 23.838], [6.928, 7.565, 16.978], [2.544, 1.761, 18.777], [3.412, 7.92, 23.411], [9.243, 9.501, 18.303], [-0.09, 7.923, 23.418], [8.66, 5.259, 22.314], [0.671, 2.897, 19.262], [5.162, 1.375, 23.77], [6.911, 7.919, 23.414], [3.409, 1.414, 21.818], [8.644, 5.001, 20.308], [6.913, 9.387, 22.02], [5.162, 6.625, 23.784], [7.645, 1.864, 13.476], [-0.091, 2.671, 23.408], [4.463, 2.239, 19.202], [5.162, 10.503, 22.301], [-0.087, 6.67, 21.832], [8.658, 9.07, 23.842], [1.659, 10.506, 22.307], [5.158, 3.817, 23.831], [6.705, 8.215, 20.058], [5.301, 10.176, 20.182], [6.962, 6.663, 18.78], [9.07, 8.019, 19.867], [1.659, 1.379, 23.775], [8.659, 10.507, 22.308], [6.996, 4.614, 19.471], [1.664, 5.26, 22.308], [1.626, 5.515, 20.224], [8.657, 1.376, 23.781], [5.146, 5.098, 20.231], [5.294, 8.525, 16.452], [0.044, 1.34, 15.973], [6.915, 3.251, 14.922], [2.792, 4.21, 18.171], [3.938, 4.478, 17.352], [7.156, 9.346, 18.448], [9.103, 4.965, 14.353], [5.958, 7.364, 12.672], [7.51, 2.518, 19.481], [9.481, 8.932, 11.578], [4.758, 7.78, 19.691], [7.758, 7.034, 13.186], [9.816, 3.438, 16.482], [10.391, 8.95, 10.772], [0.415, 7.807, 16.061], [3.813, 0.658, 15.353], [5.092, 2.001, 15.444], [2.594, 0.499, 12.513], [0.244, 6.962, 19.686], [5.514, 5.607, 13.426], [8.078, 4.331, 15.879], [1.872, 0.248, 20.125], [8.785, 8.272, 16.68], [0.342, 8.217, 18.086], [3.363, 0.017, 18.072], [9.047, 1.468, 14.79], [0.83, 8.963, 9.877]]}, "run_times": ["melt and quench of 2 cells with the learned potential PET-MAD, 64 runs (170 atoms): 2,229 to 7,857 s each on 4 vCPUs (AMD EPYC, Intel Xeon).", "r²SCAN relaxation, 128 runs (170 atoms): 117 to 1,176 s each on 16 vCPUs (AMD EPYC, Intel Xeon).", "HSE06 single point, 4 runs (170 atoms): 427 to 1,407 s each on 16 vCPUs (AMD EPYC, Intel Xeon)."]}